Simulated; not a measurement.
{"formula": "Tl2HgI2F2", "space_group": "C2/m", "property": "band gap", "method": {"name": "HSE06, without phonons or spin–orbit coupling, but for the values that name the coupling", "program": "dft", "known_error": "In our tests on ten halides of Tl or Pb, HSE06 without spin–orbit coupling missed the measured gap by 0.3 eV on average, either way."}, "notes": ["HSE06's band edges were sought on its k-mesh, at points where the ground state's bands lie at or near their edges, and where its own levels pointed to a narrower gap. So a place that symmetry doesn't fix is usually taken from those bands, and is only rough.", "The change that spin–orbit coupling makes to the gap is from HSE06 made self-consistent with it.", "In our tests on five halides of Tl or Pb, HSE06's gap with the coupling was 0.4 to 1.0 eV narrower than the measured one.", "Coordinates of k are in the reciprocal axes of the conventional cell."], "structure": {"cell": {"a": 13.561, "b": 4.211, "c": 8.49, "beta": 126.66}, "sites": [["Tl", "4i", 0.1699, 0, 0.7464], ["Hg", "2a", 0, 0, 0], ["I", "4i", 0.4243, 0, 0.7047], ["F", "4i", 0.2017, 0, 0.0726]], "relaxed_in": "r²SCAN+rVV10", "starting_structure": "a calculated one from the Alexandria database"}, "values": {"band_gap_eV": 2.48, "gap_type": "indirect", "valence_top_at": "near k = (1.08, 0.14, −0.36)", "conduction_bottom_at": "near k = (0, 0.38, 0.02)", "least_direct_gap_eV": 2.91, "least_direct_gap_at": "near k = (0, 0.38, 0.02)", "band_gap_with_spin_orbit_eV": 2.27, "least_direct_gap_with_spin_orbit_eV": 2.79}, "ground_state": {"method": "r²SCAN+rVV10", "program": "dft", "energy_above_hull_meV_per_atom": 5, "band_gap_eV": 1.94, "band_gap_with_spin_orbit_eV": 1.74, "magnetic_order": "none"}, "run_times": {"this_property": ["HSE06 single point with band energies, 2 runs (7 atoms): 10 s (24 k-points, bands at 3 k-points) and 25 s (72 k-points, bands at 11 k-points) on 16 vCPUs (Intel Xeon).", "HSE06+SOC single point with band energies (7 atoms, 24 k-points, bands at 3 k-points): 1.8 min on 16 vCPUs (Intel Xeon).", "Together these used 38 vCPU-minutes."]}}